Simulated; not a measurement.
{"formula": "Cs3Ag2PdCl9", "space_group": "P-3m1", "property": "orbital make-up of the electronic states", "method": {"name": "r²SCAN+rVV10, with Löwdin's projections of the states", "program": "our DFT code", "known_error": "In our tests on 61 crystals, our DFT code and VASP agreed within 0.05 eV on a centre and 1 point on a share nine times in ten, but another choice of orbitals often changes a share by 10 to 60% of itself, and typically moves a centre by 0.1 eV, or by 0.3 for an early metal's d and 0.7 for a metal's p."}, "notes": ["Our DFT code projects the states on free atoms' orbitals, made orthogonal by Löwdin's method, and our own script averages over energy, so counts and shares are approximate.", "A shell's centre is the mean energy of the middle 80% of its filled states, over all its element's atoms, and its marks are the means around their 10% and 90% points. Its count includes its share of the bonds, so a formally empty shell has one too.", "Energies are from the Fermi level, and states are counted down to −12 eV, or −17 for Cs 5p and Cl 3p. A shell may have gaps between its marks, so its centre is a mean and needn't be a level. Weight in a distant band can pull a mark far out, and the centre too.", "Densities of states are of both spins, and are converged to about 5%, except beside narrow peaks and in dips. Those at the Fermi level are averaged over about 0.1 eV, so beside a steep edge they take in its tail.", "The empty d shell of Cs isn't projected on, though those of Ca, Sr and Ba are. So the other atoms' figures take in part of that weight, and can read up to about a fifth higher than they would beside one of those three.", "The rest of the states lies in shells that aren't named, such as most elements' outer s, or in no orbital, as between the atoms. Most metals' empty p shells aren't projected on, so their neighbours' counts and shares take in part of that weight.", "These states are calculated without spin–orbit coupling, which would split Cs 5p.", "The remaining notes are on the crystal's structure and ground state.", "r²SCAN+rVV10 puts Cu's and Ag's filled d levels too high, so such a compound's gap is typically 1 to 2 eV too narrow, and can close."], "values": {"filled_shells": {"Cs 5p": {"electrons_per_atom": 6.0, "centre_eV": -6.78, "lower_mark_eV": -6.9, "upper_mark_eV": -6.1}, "Ag 4d": {"electrons_per_atom": 9.7, "centre_eV": -3.11, "lower_mark_eV": -4.6, "upper_mark_eV": -1.4}, "Pd 4d": {"electrons_per_atom": 8.5, "centre_eV": -3.3, "lower_mark_eV": -5.4, "upper_mark_eV": -1.3}, "Cl 3p": {"electrons_per_atom": 5.5, "centre_eV": -2.52, "lower_mark_eV": -4.9, "upper_mark_eV": -1.3}}, "states_at_the_fermi_level_per_eV_per_atom": 0.18, "mean_states_per_eV_per_atom_in_ranges_from_the_fermi_level": {"−1.5 to 0 eV": 0.66, "−0.3 to 0 eV": 0.28, "0 to 0.3 eV": 0.16, "0 to 1.5 eV": 0.18}, "shares_at_the_fermi_level_percent": {"Cl 3p": 56, "Ag 4d": 23, "Pd 4d": 16, "the rest": 6}, "states_at_the_fermi_level_per_eV_per_atom_of_its_element": {"Ag 4d": 0.31, "Pd 4d": 0.42, "Cl 3p": 0.17}}, "structure": {"cell": {"a": 7.19, "c": 8.762}, "sites": [["Cs", "1a", 0, 0, 0], ["Cs", "2d", "1/3", "2/3", 0.3253], ["Ag", "2d", "1/3", "2/3", 0.8276], ["Pd", "1b", 0, 0, 0.5], ["Cl", "3e", 0.5, 0, 0], ["Cl", "6i", 0.1592, 0.8408, 0.6574]], "relaxed_in": "r²SCAN+rVV10", "starting_structure": "a calculated one from the Alexandria database"}, "ground_state": {"method": "r²SCAN+rVV10", "program": "our DFT code", "energy_above_hull_meV_per_atom": 4, "magnetic_order": "none"}, "notes_on_the_results": {"notes": ["Within 1.5 eV of the Fermi level the density of states, per eV and atom and averaged over about 0.1 eV, is highest (2.86) at the lower end of that range. Within 1.5 eV of the Fermi level it is lowest (0.000) at the upper end of that range."]}, "run_times": {"this_property": ["Our DFT code, r²SCAN+rVV10 single point with density of states (15 atoms, 144 k-points, 968-point k-mesh for the density of states): 47 s on 16 vCPUs (Intel Xeon)."]}}